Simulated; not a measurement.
{"title": "A matched pair for the selective deposition of HfO₂: Hf(NEtMe)₄, with no inhibitor, on Cu(111) and on SiOCH", "precursor": "Hf(NEtMe)₄ [tetrakis(ethylmethylamido)hafnium]", "series": ["Selective deposition: each precursor, with no inhibitor, on two surfaces. The first is bare Cu(111), and the second is methylated amorphous SiO₂ (a model of SiOCH), with 2.8 Si–CH₃ and 1.4 OH per nm²", "Selective deposition: Hf(NEtMe)₄ [tetrakis(ethylmethylamido)hafnium], with no inhibitor, on two surfaces. The first is bare Cu(111), and the second is each member in turn"], "method": "Plane-wave PAW DFT, on periodic slabs. Learned potentials quenched any glass and proposed the poses and paths, and r²SCAN+rVV10 refined the lowest, so it gives the structures, bond lengths and charges. The other functionals' energies are single points on those structures, with hybrids only where the slab has a gap. A lower pose or path may exist, and only a few sorts of first reaction were searched.", "known_errors": "Such calculations failed our test of whether they predict a measured selectivity. A kinetic rule, which we fixed beforehand, turned their energies into a call of growth on one surface, on the other, or with no selectivity. It was right for 22 of 50 published cases (44%), where always saying “no selectivity” is right for 25. Of the 25 selective cases it got 6 and had 3 backwards, and it called 9 of the other 25 selective. Where all the functionals agreed it was right for 19 of 38. On 24 further cases it got 11, as does that same guess. This tests the slabs, the energies and that rule together, and says nothing of any one energy's accuracy. The simpler comparisons of rates that are given here weren't tested themselves, and neither they nor the methods' agreement should be read as a forecast of whether or where a film grows. Each surface is one small, ideal patch, which is taken to stay as it is. A rate is that of the most reactive site that was found, however scarce, so a face with few such sites can seem as reactive as one with many. Steps, grain boundaries, dirt, later reactions, the precursor's decomposition in the gas and the growth of nuclei are left out, so a ratio of first steps' rates isn't a film's selectivity. This method's transition states missed our check against measurements: r²SCAN+rVV10 put 18 of 19, mostly of small molecules on silicon and metals, lower against the gas than experiments do, and was off by 0.38 eV on average (76% of their mean size, or 3.7 decades in a rate at 250 °C), and rev-vdW-DF2 by 0.30 eV (59%). A second check judged r²SCAN+rVV10's mean errors by pass marks that we fixed beforehand. Its measurements are mostly of small molecules, and its desorptions mostly of weakly bound ones, near 200 K. The 55 free-energy barriers to desorption from metals were 22% off, mostly too high, which passes, but is no better than guessing one value for all (rev-vdW-DF2 was 30% off, mostly too low, and misses). Without Au and Ag r²SCAN+rVV10's error is 32%, which would miss. The 31 on bare oxides and graphite were 18% off, which passes (rev-vdW-DF2 was 29% off, and misses). The 20 prefactors of desorption were 1.5 decades off, mostly too high, which only just passes, but is no better than guessing one value for all. The 16 free-energy barriers to a first reaction on metals were 26% off, mostly too low, which misses (rev-vdW-DF2 was 26% off, mostly too low, and misses). The 14 free-energy barriers to a layer's decomposition on metals were 51% off, mostly too high, which misses, and is no better than guessing one value for all (rev-vdW-DF2 was 50% off, and misses). The worst was four times too high, in a perfect layer that left its fragments no free site, and 3 more layers gave no value. The 10 chances that a precursor reacts at a collision were 4.2 decades off, too high in 8, which misses, and is no better than guessing one value for all (rev-vdW-DF2 was 4.0 decades off, too high in 8, and misses). About half of those references are our estimates from the dose that saturates a face, whereas the calculation is for its best site. The 12 chances that H₂ or CH₄ reacts at a collision with a metal were 1.6 decades off, too high in 12, which passes (rev-vdW-DF2 was 1.0 decades off, too high in 10, and passes). The 43 full layers' densities were 27% off, which misses. On metals the outcome was right for 42 of 43 molecules that react on heating, and 18 of 27 that leave whole, which misses. Another 5 of its slowest cases hadn't ended. No rate was checked for a precursor of Mo, Ru or Hf, on a native oxide, or for any precursor on a layer. The SiOCH slab may not be in its lowest form. ", "definitions": "Energies are electronic ones, in eV, with no zero-point term. A binding energy, a top and a reaction energy count from the surface and the molecule apart, and are negative where they lie lower. A reaction's top is its highest saddle, or what stands in for one, and its products may lie higher still. Its barrier is that top above the whole molecule's bound state, as it's given. No barrier was searched between that state and the gas or a path's start, so the desorption barrier is taken as the binding's size. A reaction's values are those of the site where its path was followed, and its product may lie lower at another. A table of the fastest reaction's rates takes each method's own fastest at each temperature. A star marks what is bound to the surface, and ·H a molecule or ligand that has taken up a hydrogen.", "rates": {"about": "Rates are by transition-state theory, from each named method's energies on r²SCAN+rVV10's structures, with a value for each temperature. The spread is the range of the methods' logarithms. rev-vdW-DF2 and optB88-vdW are close kin, so their agreement shows little. Gases are ideal, with their translation, rigid rotation, symmetry number and spin. Calculated vibrations are r²SCAN+rVV10's harmonic ones, of the whole molecule and of the surface's light atoms that it engages. A small imaginary one counts as real, and any under 50 cm⁻¹ is raised to that. Estimated vibrations come from a rule of ours, which turns a gas's rigid motions into soft vibrations and is fitted to calculated ones, so their prefactors are only typical ones. On 919 calculated states, most of them outside that fit, it misses the free energy's thermal part by 12% on average (about 13-fold in a rate at 280 °C), and by far more with bulky ligands, so it's shifted to match a like calculated state where there is one. Every site is taken to cover 0.2 nm², to match the calculated one, to ignore its neighbours and to trap each molecule that strikes it while it's empty. Desorption follows from that by detailed balance. “At once” marks a constant over kT/h, about 10¹³ s⁻¹, where this theory fails and no spread is given. A reaction's rate is how fast an unreacted site is converted for good, if that were its only reaction. A product can fall back until its by-product leaves, or until a further step uses it up, which is assumed to take a second. Only the time that a site spends unreacted is counted, so a rate can exceed that step's. A reaction with no barrier, whose product lies below the bound molecule, is taken straight from the gas, with no wait as that molecule, so its rate is an upper limit. An H atom that splits off an arriving molecule on a metal is assumed not to return. The rate includes the wait for a molecule, so it can't exceed the collisions, and methods that all reach that limit may still differ on the barrier. Tunnelling, other conformers and a weakly bound molecule's free gliding are left out, so the spread isn't the whole error. These are single steps on an ideal face, and not rates of growth.", "celsius": [150, 250, 350], "pressures_Pa": {"precursor": 10}}, "surfaces": {"Cu(111)": {"is": "bare Cu(111)", "work_function_eV": {"r²SCAN+rVV10": 4.94}}, "SiOCH": {"is": "methylated amorphous SiO₂ (a model of SiOCH), with 2.8 Si–CH₃ and 1.4 OH per nm²", "note": "This is one patch of 1.5 nm² of one glass, whose sites differ from each other and from other patches'. It has strained small rings, and hollows about 5 Å deep. Its methyls are all on top, where a real low-k film also has them inside, and often pores.", "slab's_band_edges_from_the_vacuum_eV": {"r²SCAN+rVV10": {"highest_filled": -7.73, "lowest_empty": -1.43}, "HSE06-D3(BJ)": {"highest_filled": -8.57, "lowest_empty": -1.24}}}}, "precursor_on_the_clean_surfaces": {"Cu(111)": {"cell": "1.48 nm², 108 atoms before the gas, 3×3 k-points and 510 eV", "whole_molecule": {"held_by": "3 bonds between its Hf and the face's Cu and 2 bonds between its N and the face's Cu", "shortest_distances_Å": {"its Hf to the face's Cu": 3.02, "its N to the face's Cu": 2.22}, "its_most_stretched_bond": "Hf–N, by 4%", "bader_charge_of_the_bound_molecule_e": 0.11, "binding_energy_eV": {"r²SCAN+rVV10": -1.93, "rev-vdW-DF2": -1.32, "optB88-vdW": -1.54, "spread": "0.61 eV (32%)"}, "vibrations": "calculated", "desorption": {"log10_prefactor_per_second_at_250_C": 21.7, "log10_rate_constant_per_second": {"r²SCAN+rVV10": [-0.3, 3.9, 6.7], "rev-vdW-DF2": [6.9, 9.7, 11.6], "optB88-vdW": [4.3, 7.7, 9.9], "spread": [7.2, 5.8, 4.9]}}}, "fastest_reaction_by_r²SCAN+rVV10_at_250_C": {"equation": "Hf(NEtMe)₄ → C₁₂H₃₁HfN₄* + H*, by C–H scission", "doubts": ["Some of these results are doubtful; see the notes after them."], "sort": "scission of one of its C–H bonds", "lengths_at_its_top_Å": {"C–H, parting": 1.64}, "bader_charge_of_the_gas's_atoms_at_its_end_e": 0.3, "barrier_eV": {"r²SCAN+rVV10": 0.6, "rev-vdW-DF2": 0.56, "optB88-vdW": 0.61, "spread": "0.05 eV (8%)"}, "top_eV": {"r²SCAN+rVV10": -1.33, "rev-vdW-DF2": -0.76, "optB88-vdW": -0.93, "spread": "0.57 eV (43%)"}, "reaction_energy_eV": {"r²SCAN+rVV10": -1.64, "rev-vdW-DF2": -1.05, "optB88-vdW": -1.23, "spread": "0.59 eV (36%)"}, "vibrations": "calculated and estimated", "log10_prefactor_per_second_at_250_C": 13.6, "notes_on_the_results": {"doubts": ["By r²SCAN+rVV10 at 250 °C its H could return within a second, so its rate holds only if that H is carried off."]}}, "log10_rate_of_the_fastest_reaction_per_site_per_second": {"r²SCAN+rVV10": [4.1, 4.1, 4.0], "rev-vdW-DF2": [4.1, 3.6, 2.6], "optB88-vdW": [4.1, 4.0, 3.7], "spread": [0.0, 0.5, 1.4]}, "other_reactions": [{"equation": "Hf(NEtMe)₄ → Hf(NEtMe)₃* + NEtMe*", "doubts": ["Some of these results are doubtful; see the notes after them."], "r²SCAN+rVV10": {"top_eV": -1.52, "reaction_energy_eV": -2.09}, "notes_on_the_results": {"doubts": ["At 250 °C its product mostly falls back.", "Its reaction energy is that of a lower form of the product, to which no way was calculated."]}}]}, "SiOCH": {"cell": "1.45 nm², 109 atoms before the gas, 1×1 k-points and 540 eV", "whole_molecule": {"held_by": "1 hydrogen bond between its N and the face's H", "shortest_distances_Å": {"its N to the face's H": 1.63}, "its_most_stretched_bond": "Hf–N, by 4%", "bader_charge_of_the_bound_molecule_e": 0.11, "binding_energy_eV": {"r²SCAN+rVV10": -1.09, "rev-vdW-DF2": -0.99, "optB88-vdW": -1.39, "HSE06-D3(BJ)": -1.19, "ωB97M-V": -1.12, "spread": "0.40 eV (37%)"}, "vibrations": "calculated", "desorption": {"log10_prefactor_per_second_at_250_C": 20.4, "log10_rate_constant_per_second": {"r²SCAN+rVV10": [8.4, 10.7, 12.3], "rev-vdW-DF2": [9.6, 11.7, 13.1], "optB88-vdW": [4.8, 7.8, 9.8], "HSE06-D3(BJ)": [7.3, 9.8, 11.5], "ωB97M-V": [8.1, 10.5, 12.0], "spread": [4.8, 3.9, 3.3]}}}, "fastest_reaction_by_r²SCAN+rVV10_at_250_C": {"equation": "O–H* + Hf(NEtMe)₄ → O–Hf(NEtMe)₃* + HNEtMe", "doubts": ["Some of these results are doubtful; see the notes after them."], "sort": "exchange of its NEtMe with the face's O–H", "reaction_energy_with_the_by_product_in_the_gas_eV": {"r²SCAN+rVV10": -1.43, "rev-vdW-DF2": -1.34, "optB88-vdW": -1.6, "HSE06-D3(BJ)": -1.59, "ωB97M-V": -1.5, "spread": "0.26 eV (18%)"}, "the_same_with_the_product_settled_to_a_lower_form_which_the_rates_do_not_use_eV": {"r²SCAN+rVV10": -1.77, "rev-vdW-DF2": -1.68, "optB88-vdW": -1.98, "HSE06-D3(BJ)": -1.94, "ωB97M-V": -1.86, "spread": "0.30 eV (17%)"}, "desorption_barrier_of_the_by_product_eV": {"r²SCAN+rVV10": 1.04, "rev-vdW-DF2": 0.93, "optB88-vdW": 1.17, "HSE06-D3(BJ)": 1.0, "ωB97M-V": 1.13, "spread": "0.24 eV (23%)"}, "vibrations": "calculated", "notes_on_the_results": {"doubts": ["No barrier was found on the path to its product, so its rate is an upper limit."]}}, "log10_rate_of_the_fastest_reaction_per_site_per_second": {"r²SCAN+rVV10": [4.1, 4.1, 4.0], "rev-vdW-DF2": [4.1, 4.1, 4.0], "optB88-vdW": [4.1, 4.1, 4.0], "HSE06-D3(BJ)": [4.1, 4.1, 4.0], "ωB97M-V": [4.1, 4.1, 4.0], "spread": [0.0, 0.0, 0.0]}}}, "comparison": {"about": "These are calculated steps on ideal slabs, and no forecast of whether or where a film grows, even where the methods agree. A rule that we built on such steps called 22 of 50 published cases of selective deposition rightly (44%), where always saying “no selectivity” gets 25. What follows comes from the same states as the rates above. The precursor's uptake is how often an empty site gains it for at least a second. Where the bound molecule stays that long, every collision is assumed to count, less any that a calculated saddle before that state turns back. Otherwise it's the collisions times the chance of its likeliest reaction that leaves its central atom there. It has a range where a product can fall back or carry that atom off, or where the whole molecule, if it ignored its neighbours, would fill most sites but leaves within a second, as the further step that uses that state up takes a second or no time. Where r²SCAN+rVV10 has a by-product leave within that second, its calculated exit is the further step, and gives no range.", "log10_of_the_precursor's_uptake_on_Cu(111)_over_that_on_SiOCH": {"r²SCAN+rVV10": [0.0, 0.0, 0.0], "rev-vdW-DF2": [0.0, -0.4, -1.5], "optB88-vdW": [0.0, 0.0, -0.3], "spread": [0.0, 0.4, 1.5]}, "at_250_C": "By r²SCAN+rVV10, on Cu(111) the precursor is taken up by reacting (Hf(NEtMe)₄ → C₁₂H₃₁HfN₄* + H*, by C–H scission), at about 10^4 s⁻¹. On Cu(111) that holds only if the H that it loses doesn't return. On SiOCH the precursor is taken up by reacting (O–H* + Hf(NEtMe)₄ → O–Hf(NEtMe)₃* + HNEtMe), at about 10^4 s⁻¹. On SiOCH DFT didn't search for a barrier on the way to that path's start, so the rate may be too high. Its calculated uptake is within tenfold on the two by all 3 methods. It's over 1 s⁻¹ on both by all 3 methods."}, "run_times": {"about": "Measured hours of all the calculations that this pair draws on, most of which other records share. A card is a GPU.", "programs": ["dft", "dft", "PET-MAD-S 1.6.0", "simple-dftd3 1.7"], "r²SCAN+rVV10": {"core_hours": 1143.24}, "rev-vdW-DF2": {"core_hours": 54.58}, "optB88-vdW": {"core_hours": 49.85}, "HSE06-D3(BJ)": {"core_hours": 1.57, "card_hours": 0.03}, "ωB97M-V": {"core_hours": 6.28, "card_hours": 0.06}, "searches, and other runs": {"core_hours": 170.31, "card_hours": 0.07}}}